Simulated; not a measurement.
{"title": "First ligand exchange, on amorphous InGaZnO₄ with 6.9 OH per nm²: MoO₂Cl₂ binds at O–H and loses Cl as HCl", "sort": "first ligand exchange", "process": "Steps of this sort occur in a precursor's half-cycle of atomic layer deposition. These molecules and this surface are one of many combinations that were calculated for comparison, and need not be a working process.", "equation": "O–H* + MoO₂Cl₂ → O–MoO₂Cl* + HCl", "notation": "A star marks what is bound to the surface.", "surface": "amorphous InGaZnO₄ with 6.9 OH per nm²", "molecules": ["MoO₂Cl₂, dichlorodioxomolybdenum", "HCl, hydrogen chloride"], "series": [{"series": "on several surfaces: MoO₂Cl₂ binds at X–H and loses Cl as HCl", "what_changes": "the surface", "here": "amorphous InGaZnO₄ with 6.9 OH per nm²"}], "method": {"slab": "The slab was cut from a glass that the learned potential PET-MAD-S 1.6 quenched from the melt, and that r²SCAN+rVV10 relaxed to zero stress. Its lower part is held, and carries three split water molecules. That potential placed the water, and annealed the slab, and r²SCAN+rVV10 then chose among several forms. This is one patch of 1.2 nm² of one glass, whose sites differ from each other and from other patches'. For this record DFT relaxed all but the 49 held atoms of the slab's 105 (Ga₁₂In₁₂Zn₁₂H₁₄O₅₅), in a periodic cell of 10.83 by 10.76 Å at 88° (1.16 nm²) that is 27.5 Å high.", "dft": "Plane-wave PAW DFT in our DFT code, with a cutoff of 540 eV (around which the plane waves fade out), the Γ point alone, Gaussian smearing of 0.01 eV and a dipole correction. Each gas is one molecule in a box, at the same cutoff. Structures were converged on r²SCAN+rVV10's own forces, to 0.03 eV/Å unless a doubt says otherwise, by our optimiser, in which a learned potential only chooses the next point. Each energy is then a single point with a search for lower electronic states, magnetic ones included. The values in HSE06-D3(BJ), rev-vdW-DF2, RPBE and ωB97M-V are such single points on r²SCAN+rVV10's structures, and not those methods' own minima or saddles. RPBE has no dispersion term, so can put a state that dispersion binds, as it does a large adsorbed molecule, far too high.", "search": "Paths were searched with the potential PET-MAD (PET-MAD-S 1.6, learned from r²SCAN without spin), with D3(BJ) added. From 32 choices of reacting atoms it relaxed 224 poses with the bonds half made, tried to climb from 32 of them to saddles, and drove the bonds from 20 other starts, and found 13 paths, repeats included. The choices were of these sorts: at an OH bonded to one Ga, with that group's own hydrogen; at an OH bonded to two Zn, with that group's own hydrogen; at an OH bonded to one Ga and one In, with that group's own hydrogen; at an OH bonded to one Ga, with the proton of a neighbour, an OH bonded to one Ga; at an OH bonded to two Zn, with the proton of a neighbour, an OH bonded to one In and one Zn; at an OH bonded to one Ga, with the proton of a neighbour, an OH bonded to two Zn; at an OH bonded to one Ga and one In, with the proton of a neighbour, an OH bonded to one Ga and one In; at an OH bonded to one Ga and one In, with that group's own hydrogen, from a start that also touches an OH bonded to two Zn; and 3 more. A second learned potential made 192 further searches for saddles and relaxed 200 poses of the adsorbed gas. 2 of the lowest paths were then tried in DFT. The record gives one that runs downhill from the gas if there is one, and otherwise the lowest, preferring those without side reactions. Each saddle has a negative curvature in DFT, and was followed down on both sides. A lower path, or another reaction altogether, may exist. Any barrier between the gas and the path's start wasn't searched for in DFT.", "zero_point_terms": "They are harmonic, from the vibrations of 8 atoms at and around the reacting bonds, with all the others held. Each is for r²SCAN+rVV10's own states, and needn't suit a method whose value is between others.", "warnings": "The optimiser's points go through the program's interface for dynamics, which can warn of a trajectory's energy whenever the search jumps to an unrelated structure. A real change of electronic state at a given structure shows against its single point, and is then listed as a doubt."}, "known_errors": ["This sort of step missed our check against measurements. Against 4 measured apparent activation energies, of silanes with silica's OH and of water with Al–CH₃, with zero-point terms added, r²SCAN+rVV10 was off by 0.27 eV on average (31% of their mean size), and too low in 2. On the same structures the error was 0.26 eV (30%) in HSE06-D3(BJ), 0.28 eV (33%) in rev-vdW-DF2, 0.48 eV (56%) in RPBE. Of 5 differences over 0.3 eV between those cases, r²SCAN+rVV10 had the right sign in 3, and was off by 0.45 eV (55%) on average. One reference was measured in supercritical CO₂, and one is our slope through two measured rates. No barrier of a metal precursor, or on a nitride, was checked. As a rough test of energies, one molecule's ligand exchanges in r²SCAN+rVV10 released this share of a whole cycle's measured heat, which includes the film's condensation: 72% for Al₂O₃.", "In 97 random steps of this kind, searched with one potential, a second search with twice the tries found a path more than 0.1 eV lower, or one with no barrier, in 16, where barriers averaged 0.9 eV. Three slower ones hadn't ended, and neither search can find a mechanism that wasn't among its routes.", "On our structures, mostly of non-metals, VASP's single points repeated 133 of r²SCAN+rVV10's barriers to 0.008 eV on average (1% of their mean size), and 159 reaction energies to 0.012 eV (1%). A finer k-mesh moved such values by under 0.01 eV on average (under 1%), and by 0.17 eV at most.", "Energies are electronic ones, extrapolated to no smearing, with no zero-point, thermal or entropy terms and no spin–orbit coupling. They hold for this slab and coverage, and the slab's size wasn't varied for this case."], "reacting_bonds": {"site_and_mechanism": "at an OH bonded to one Ga, with that group's own hydrogen", "bonds_to_form": ["H102–Cl109", "Mo106–O66"], "bonds_to_break": ["O66–H102"], "bonds_free_to_break_or_stay": ["Mo106–Cl109"]}, "outcome": "One saddle was found on the path. The path's largest rise is from the adsorbed complex to the products apart.", "values": [{"quantity": "barrier", "definition": "The energy of the saddle less that of the adsorbed complex. The path itself starts 0.29 eV above the latter, and no barrier between those two was calculated.", "eV": {"r²SCAN+rVV10": 0.75, "HSE06-D3(BJ)": 0.73, "rev-vdW-DF2": 0.7, "RPBE": 0.71, "ωB97M-V": 0.97}, "agreement": "The slab's 4 methods with dispersion span 0.27 eV, or 36% of r²SCAN+rVV10's value.", "zero_point_term_to_add_eV": {"r²SCAN+rVV10": -0.15}}, {"quantity": "saddle's energy from the gas", "definition": "The energy of the saddle less that of the reactants apart. It's negative where the saddle lies below the gas's level.", "eV": {"r²SCAN+rVV10": -1.1, "HSE06-D3(BJ)": -1.15, "rev-vdW-DF2": -0.76, "RPBE": 0.59, "ωB97M-V": -0.95}, "agreement": "The slab's 4 methods with dispersion agree on the sign, and span 0.39 eV, or 35% of r²SCAN+rVV10's value. RPBE, without dispersion, has the opposite sign to r²SCAN+rVV10.", "zero_point_term_to_add_eV": {"r²SCAN+rVV10": -0.11}}, {"quantity": "reverse barrier", "definition": "The energy of the saddle less that of the path's end.", "eV": {"r²SCAN+rVV10": 0.24, "HSE06-D3(BJ)": 0.28, "rev-vdW-DF2": 0.29, "RPBE": 0.37, "ωB97M-V": 0.34}, "agreement": "The slab's 4 methods with dispersion span 0.10 eV, or 42% of r²SCAN+rVV10's value.", "zero_point_term_to_add_eV": {"r²SCAN+rVV10": -0.05}}, {"quantity": "largest rise", "definition": "Each method's own largest rise from one state to a later one, between the reactants and the products, among the states that it calculated. In r²SCAN+rVV10 it's from the adsorbed complex to the products apart.", "eV": {"r²SCAN+rVV10": 0.85, "HSE06-D3(BJ)": 0.79, "rev-vdW-DF2": 0.73, "RPBE": 0.71, "ωB97M-V": 0.97}, "agreement": "The slab's 4 methods with dispersion span 0.24 eV, or 28% of r²SCAN+rVV10's value.", "zero_point_term_to_add_eV": {"r²SCAN+rVV10": -0.14}}, {"quantity": "adsorption energy", "definition": "The energy of the adsorbed complex less that of the reactants apart. It's negative where the gas binds, before it reacts. Only places near the reacting sites were searched.", "eV": {"r²SCAN+rVV10": -1.85, "HSE06-D3(BJ)": -1.88, "rev-vdW-DF2": -1.46, "RPBE": -0.12, "ωB97M-V": -1.93}, "agreement": "The slab's 4 methods with dispersion agree on the sign, and span 0.47 eV, or 25% of r²SCAN+rVV10's value. RPBE, without dispersion, has the same sign as r²SCAN+rVV10.", "zero_point_term_to_add_eV": {"r²SCAN+rVV10": 0.04}}, {"quantity": "reaction energy", "definition": "The energy of the products apart less that of the reactants apart. It's negative where the step releases energy. The surface after was relaxed from this path's end, and may not be in its lowest form.", "eV": {"r²SCAN+rVV10": -1.0, "HSE06-D3(BJ)": -1.1, "rev-vdW-DF2": -0.73, "RPBE": 0.25, "ωB97M-V": -1.01}, "agreement": "The slab's 4 methods with dispersion agree on the sign, and span 0.37 eV, or 37% of r²SCAN+rVV10's value. RPBE, without dispersion, has the opposite sign to r²SCAN+rVV10.", "zero_point_term_to_add_eV": {"r²SCAN+rVV10": -0.11}}, {"quantity": "reaction energy before anything leaves", "definition": "The energy of the path's end less that of the reactants apart.", "eV": {"r²SCAN+rVV10": -1.35, "HSE06-D3(BJ)": -1.44, "rev-vdW-DF2": -1.05, "RPBE": 0.22, "ωB97M-V": -1.3}, "agreement": "The slab's 4 methods with dispersion agree on the sign, and span 0.39 eV, or 29% of r²SCAN+rVV10's value. RPBE, without dispersion, has the opposite sign to r²SCAN+rVV10.", "zero_point_term_to_add_eV": {"r²SCAN+rVV10": -0.06}}, {"quantity": "desorption energy of what leaves", "definition": "The energy of the products apart less that of the path's end. It includes the surface's relaxation afterwards, and no barrier to it was searched for.", "eV": {"r²SCAN+rVV10": 0.34, "HSE06-D3(BJ)": 0.34, "rev-vdW-DF2": 0.31, "RPBE": 0.04, "ωB97M-V": 0.29}, "agreement": "The slab's 4 methods with dispersion agree on the sign, and span 0.05 eV, or 15% of r²SCAN+rVV10's value. RPBE, without dispersion, has the same sign as r²SCAN+rVV10.", "zero_point_term_to_add_eV": {"r²SCAN+rVV10": -0.05}}], "rate_constants": {"about": "log₁₀ of rates in s⁻¹ over one saddle at one site, by harmonic transition-state theory. Each takes its method's energies, and r²SCAN+rVV10's quantum vibrations of the atoms that the zero-point terms cover, with those under 50 cm⁻¹ raised to that. The spread is that of the methods with dispersion. It isn't the whole error, since tunnelling, other paths, anharmonic motion and the other atoms' entropy are left out. None is given where a barrier is too low for the theory, or from a molecule that the method binds by under 3kT. They haven't been checked against measurements, and aren't rates of growth or etching.", "tables": [{"of": "From the adsorbed complex over the saddle. The molecule can desorb instead, so this doesn't rank gases by how readily they react. The products lie above this saddle, so the whole step can be far slower.", "rates": [{"celsius": 100, "log10_per_second": {"r²SCAN+rVV10": 4.5, "HSE06-D3(BJ)": 4.7, "rev-vdW-DF2": 5.1, "RPBE": null, "ωB97M-V": 1.5}, "spread_in_decades": 3.6}, {"celsius": 200, "log10_per_second": {"r²SCAN+rVV10": 6.2, "HSE06-D3(BJ)": 6.4, "rev-vdW-DF2": 6.7, "RPBE": null, "ωB97M-V": 3.8}, "spread_in_decades": 2.9}, {"celsius": 300, "log10_per_second": {"r²SCAN+rVV10": 7.4, "HSE06-D3(BJ)": 7.5, "rev-vdW-DF2": 7.7, "RPBE": null, "ωB97M-V": 5.4}, "spread_in_decades": 2.3}, {"celsius": 400, "log10_per_second": {"r²SCAN+rVV10": 8.2, "HSE06-D3(BJ)": 8.3, "rev-vdW-DF2": 8.5, "RPBE": null, "ωB97M-V": 6.5}, "spread_in_decades": 2.0}]}, {"of": "Backwards from the path's end over the saddle. The molecule can desorb instead, so this doesn't rank gases by how readily they react.", "rates": [{"celsius": 100, "log10_per_second": {"r²SCAN+rVV10": 9.6, "HSE06-D3(BJ)": 9.0, "rev-vdW-DF2": 9.0, "RPBE": null, "ωB97M-V": 8.2}, "spread_in_decades": 1.4}, {"celsius": 200, "log10_per_second": {"r²SCAN+rVV10": 10.1, "HSE06-D3(BJ)": 9.7, "rev-vdW-DF2": 9.6, "RPBE": null, "ωB97M-V": 9.1}, "spread_in_decades": 1.0}, {"celsius": 300, "log10_per_second": {"r²SCAN+rVV10": 10.5, "HSE06-D3(BJ)": 10.1, "rev-vdW-DF2": 10.1, "RPBE": null, "ωB97M-V": 9.6}, "spread_in_decades": 0.9}, {"celsius": 400, "log10_per_second": {"r²SCAN+rVV10": 10.7, "HSE06-D3(BJ)": 10.4, "rev-vdW-DF2": 10.4, "RPBE": null, "ωB97M-V": 10.0}, "spread_in_decades": 0.7}]}]}, "notes": ["A separate search over sites and conformers found no product of this equation alone that lies more than 0.05 eV below this path's."], "states": {"about": "All of these are r²SCAN+rVV10's, unless a key names another method. An atom's number is its place in the cell, and a bonded neighbour is any atom within about 1.3 times the sum of the covalent radii, which at a saddle can be a mere contact. Energies count from the surface before the step, with any arriving gas far away. An imaginary wavenumber is from DFT's curvature along a direction that the optimiser's model gave, so its size is a lower limit. Stiff vibrations are the harmonic ones above 1300 cm⁻¹, of the atoms around the reacting bonds alone. A slab's gap and edges are those of the whole thin slab at its k-points, surface states and underside included, so they aren't the material's own. Where a molecule has no bound empty level, its LUMO is a state of its box. The dipole is the whole cell's, and is positive where its positive end is on top.", "in_order": [{"state": "the surface before the step", "is": "a minimum", "lengths_Å": {"O66–H102": 0.97}, "stiff_vibrations_per_cm": [3724], "bonded_neighbours_Å": {"O66": "H102 0.97, Ga81 1.78", "H102": "O66 0.97"}, "bader_charges_e": {"O66": -1.24, "H102": 0.59}, "gap_eV": {"r²SCAN+rVV10": 1.91, "HSE06-D3(BJ)": 3.06}, "band_edges_from_the_vacuum_eV": {"r²SCAN+rVV10": {"highest_filled": -5.87, "lowest_empty": -3.96}, "HSE06-D3(BJ)": {"highest_filled": -6.7, "lowest_empty": -3.64}}, "dipole_e_Å": -0.32}, {"state": "the arriving gas", "is": "a molecule of MoO₂Cl₂", "lengths_Å": {"Mo106–Cl109": 2.25}, "bonded_neighbours_Å": {"Mo106": "O107 1.68, O108 1.68, Cl110 2.25, Cl109 2.25", "Cl109": "Mo106 2.25"}, "bader_charges_e": {"Mo106": 2.46, "Cl109": -0.48}, "homo_lumo_gap_eV": {"r²SCAN+rVV10": 4.18, "HSE06-D3(BJ)": 5.28}}, {"state": "the adsorbed complex", "is": "a minimum off the path, the lowest that was found with the gas whole, which may lie at another site", "energy_eV": -1.85, "lengths_Å": {"Mo106–Cl109": 2.42, "Mo106–O66": 2.22, "Mo106–O97": 2.39}, "stiff_vibrations_per_cm": [3786], "bonded_neighbours_Å": {"O66": "H102 0.96, Ga81 1.85, Mo106 2.22", "O97": "H98 0.96, Ga83 1.84, Mo106 2.39", "Mo106": "O107 1.68, O108 1.70, O66 2.22, O97 2.39, Cl110 2.32, Cl109 2.42", "Cl109": "Mo106 2.42"}, "bader_charges_e": {"O66": -1.24, "O97": -1.26, "Mo106": 2.6, "Cl109": -0.59, "sum over the atoms from the gas": -0.12}, "gap_eV": {"r²SCAN+rVV10": 1.88, "HSE06-D3(BJ)": 3.03}, "dipole_e_Å": -0.59, "other_bonds_since_the_reactants": "O97–Mo106 formed"}, {"state": "the path's start", "is": "a minimum", "energy_eV": -1.56, "lengths_Å": {"H102–Cl109": 2.26, "Mo106–O66": 2.14, "O66–H102": 0.97, "Mo106–Cl109": 2.45}, "other_bonds_since_the_reactants": "O97–Mo106 formed"}, {"state": "the saddle", "is": "a saddle", "energy_eV": -1.1, "lengths_Å": {"H102–Cl109": 1.46, "Mo106–O66": 1.94, "O66–H102": 1.32, "Mo106–Cl109": 2.88}, "angles_deg": {"O66–H102–Cl109": 151, "Mo106–Cl109–H102": 54, "H102–O66–Mo106": 90, "Cl109–Mo106–O66": 64}, "imaginary_wavenumber_per_cm": 426, "stiff_vibrations_per_cm": [1373], "bonded_neighbours_Å": {"O66": "Ga81 1.83, Mo106 1.94", "H102": "Cl109 1.46", "Mo106": "O108 1.69, O107 1.70, O66 1.94, O97 2.35, Cl110 2.34, Cl109 2.88", "Cl109": "H102 1.46, Mo106 2.88"}, "bader_charges_e": {"O66": -1.18, "H102": 0.49, "Mo106": 2.63, "Cl109": -0.56}, "gap_eV": {"r²SCAN+rVV10": 1.89, "HSE06-D3(BJ)": 3.04}, "dipole_e_Å": -0.67, "other_bonds_since_the_reactants": "O97–Mo106 formed"}, {"state": "the path's end", "is": "a minimum", "energy_eV": -1.35, "lengths_Å": {"H102–Cl109": 1.31, "Mo106–O66": 1.86, "O66–H102": 1.82, "Mo106–Cl109": 4.06}, "stiff_vibrations_per_cm": [2518], "bonded_neighbours_Å": {"O66": "Ga81 1.84, Mo106 1.86", "H102": "Cl109 1.31", "Mo106": "O108 1.69, O107 1.71, O66 1.86, O97 2.38, Cl110 2.32", "Cl109": "H102 1.31"}, "bader_charges_e": {"O66": -1.15, "H102": 0.37, "Mo106": 2.62, "Cl109": -0.39}, "gap_eV": {"r²SCAN+rVV10": 1.86, "HSE06-D3(BJ)": 3.01}, "dipole_e_Å": -0.51, "other_bonds_since_the_reactants": "O97–Mo106 formed"}, {"state": "the surface after the step", "is": "a minimum", "lengths_Å": {"Mo106–O66": 1.83}, "bonded_neighbours_Å": {"O66": "Ga81 1.82, Mo106 1.83", "Mo106": "O108 1.70, O107 1.71, O66 1.83, O97 2.39, Cl110 2.34"}, "bader_charges_e": {"O66": -1.12, "Mo106": 2.63}, "gap_eV": {"r²SCAN+rVV10": 1.88, "HSE06-D3(BJ)": 3.03}, "band_edges_from_the_vacuum_eV": {"r²SCAN+rVV10": {"highest_filled": -5.95, "lowest_empty": -4.07}, "HSE06-D3(BJ)": {"highest_filled": -6.75, "lowest_empty": -3.72}}, "dipole_e_Å": -0.39, "other_bonds_since_the_reactants": "O97–Mo106 formed"}, {"state": "the leaving gas", "is": "a molecule of HCl", "lengths_Å": {"H102–Cl109": 1.28}, "stiff_vibrations_per_cm": [2971], "bonded_neighbours_Å": {"H102": "Cl109 1.28", "Cl109": "H102 1.28"}, "bader_charges_e": {"H102": 0.29, "Cl109": -0.29}, "homo_lumo_gap_eV": {"r²SCAN+rVV10": 7.77, "HSE06-D3(BJ)": 8.29}}]}, "structures": {"about": "Positions in Å of the reacting groups and the atoms that hold them, with the vacuum along +z. The slab is periodic in its plane, so two bonded atoms may be printed a cell apart. The minima and saddles are r²SCAN+rVV10's.", "the path's start": "O66 7.27 5.99 17.65; Ga81 8.51 6.37 16.33; O97 6.09 8.76 17.17; H102 7.64 6.14 18.54; Mo106 5.24 6.62 17.86; O107 4.69 5.10 18.34; O108 5.16 6.54 16.16; Cl109 6.35 7.39 19.90; Cl110 3.37 7.83 18.52", "the saddle": "O66 7.15 6.11 17.53; Ga81 8.51 6.39 16.35; O97 6.19 8.70 17.15; H102 7.28 6.48 18.79; Mo106 5.27 6.58 17.58; O107 4.62 5.12 18.15; O108 4.81 6.58 15.96; Cl109 6.73 7.05 20.02; Cl110 3.70 7.98 18.62", "the path's end": "O66 7.17 6.33 17.67; Ga81 8.52 6.42 16.43; O97 5.95 8.75 17.00; H102 7.72 7.56 18.89; Mo106 5.33 6.50 17.47; O107 4.78 4.98 18.01; O108 4.88 6.51 15.84; Cl109 8.05 8.55 19.69; Cl110 3.94 7.75 18.85"}, "run_times": ["search for the step's paths with the learned potential PET-MAD and D3(BJ) (110 atoms): 5,353 s on 16 vCPUs (AMD EPYC).", "first guesses at the step's saddles with the learned potential PET-MAD and D3(BJ) (110 atoms): 550 s on 16 vCPUs (AMD EPYC).", "searches for saddles and their ends with a learned potential, and not DFT, 3 runs (110 atoms): 39 to 428 s each on one shared H100.", "turning groups about their bonds, with no energies: 2 s on 4 vCPUs (AMD EPYC).", "relaxations with a learned potential, and not DFT, 2 runs (108 to 110 atoms): 42 to 46 s each on one shared H100.", "checks of the proposed structures with the learned potential PET-MAD and D3(BJ), 2 runs (110 atoms): 43 to 195 s each on 8 vCPUs (Intel Xeon).", "r²SCAN+rVV10 relaxation in our DFT code, with the learned potential PET-MAD choosing the steps, 10 runs (105 to 110 atoms): 48 to 85 s each on 16 vCPUs (AMD EPYC, Intel Xeon).", "r²SCAN+rVV10 single point in our DFT code, with a search for lower electronic states, 13 runs (105 to 110 atoms): 64 to 170 s each on 16 vCPUs (AMD EPYC, Intel Xeon).", "r²SCAN+rVV10 relaxation of a molecule in our DFT code, with the learned potential PET-MAD choosing the steps, 2 runs (2 to 5 atoms): 17 to 21 s each on 8 vCPUs (AMD EPYC).", "r²SCAN+rVV10 single point of a molecule in our DFT code, with a search for lower electronic states, 2 runs (2 to 5 atoms): 25 to 30 s each on 8 vCPUs (AMD EPYC).", "r²SCAN+rVV10 search for saddles and their ends in our DFT code, with the learned potential PET-MAD choosing the steps (110 atoms): 1,094 s on 16 vCPUs (AMD EPYC).", "search for the lowest product with the learned potential PET-MAD and D3(BJ) (110 atoms): 740 s on 16 vCPUs (AMD EPYC).", "rev-vdW-DF2 single point of a molecule in our DFT code, with a search for lower electronic states, 2 runs (2 to 5 atoms): 18 to 20 s each on 8 vCPUs (AMD EPYC).", "RPBE single point of a molecule in our DFT code, with a search for lower electronic states, 2 runs (2 to 5 atoms): 9 to 12 s each on 8 vCPUs (AMD EPYC).", "HSE06-D3(BJ) single point of a molecule in our DFT code, with a search for lower electronic states, 2 runs (2 to 5 atoms): 19 s each on 8 vCPUs (AMD EPYC).", "ωB97M-V single point of a molecule in our DFT code, with a search for lower electronic states, 2 runs (2 to 5 atoms): 39 to 55 s each on 8 vCPUs (AMD EPYC).", "rev-vdW-DF2 single point in our DFT code, with a search for lower electronic states (105 atoms): 50 s on 16 vCPUs (AMD EPYC).", "RPBE single point in our DFT code, with a search for lower electronic states (105 atoms): 43 s on 16 vCPUs (AMD EPYC).", "HSE06-D3(BJ) single point in our DFT code, with a search for lower electronic states (105 atoms): 19 s on one H200.", "ωB97M-V single point in our DFT code, with a search for lower electronic states (105 atoms): 21 s on one H200.", "rev-vdW-DF2 single points on 4 structures in our DFT code, with a search for lower electronic states (110 atoms): 285 s on 16 vCPUs (AMD EPYC).", "RPBE single points on 4 structures in our DFT code, with a search for lower electronic states (110 atoms): 166 s on 16 vCPUs (AMD EPYC).", "HSE06-D3(BJ) single points on 4 structures in our DFT code, with a search for lower electronic states (110 atoms): 50 s on one H200.", "ωB97M-V single points on 4 structures in our DFT code, with a search for lower electronic states (110 atoms): 99 s on one H200.", "r²SCAN+rVV10 force constants by finite differences in our DFT code, 5 runs (105 to 110 atoms): 192 to 1,038 s each on 16 vCPUs (AMD EPYC, Intel Xeon).", "r²SCAN+rVV10 force constants by finite differences in our DFT code, 2 runs (2 to 5 atoms): 39 to 70 s each on 8 vCPUs (AMD EPYC)."]}